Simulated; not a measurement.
{"formula": "K2SnCl6", "space_group": "P4/mnc", "property": "dielectric response", "method": {"name": "r²SCAN perturbation theory for the field, and r²SCAN+rVV10 finite displacements for the vibrations, at 0 K", "program": "dft", "known_error": "In our tests against measurements, in r²SCAN, electronic permittivities of main-group and closed-shell compounds were typically 4% too high (65 crystals)."}, "notes": ["The indices and the reflectance, at normal incidence, hold well below the gap and above the vibrations, and the polarisability is by Clausius and Mossotti's relation. A single permittivity is a mean over directions, and the single index and the reflectance follow from the mean electronic permittivity. The principal indices are listed lowest first, and the birefringence is their spread.", "Tensors have x along a and y in the plane of a and b, and a Born tensor is that of the atom at its site's listed position, with a row for each direction of the field. An element's sites are numbered in the structure's order.", "The listed frequencies are harmonic, at Γ and transverse, with each degenerate set given once, and a negative one is imaginary. Stability away from Γ wasn't calculated.", "The values leave out spin–orbit coupling.", "The remaining notes are on the crystal's structure and ground state.", "The gap of a halide in r²SCAN+rVV10 is typically 25 to 35% too narrow, by our tests."], "structure": {"cell": {"a": 6.876, "c": 10.22}, "sites": [["K", "4d", 0, 0.5, 0.25], ["Sn", "2a", 0, 0, 0], ["Cl", "4e", 0, 0, 0.24], ["Cl", "8h", 0.2028, 0.2907, 0]], "relaxed_in": "r²SCAN+rVV10", "starting_structure": "a measured one from the Crystallography Open Database"}, "values": {"static_permittivity": null, "electronic_permittivity": 2.83, "ionic_permittivity": null, "refractive_index": 1.68, "principal_refractive_indices": [1.678, 1.685, 1.685], "birefringence": 0.007, "reflectance_below_the_gap": 0.065, "electronic_polarisability_Å3_per_formula_unit": 21.9, "static_permittivity_tensor": null, "electronic_permittivity_tensor": [[2.84, 0, 0], [0, 2.84, 0], [0, 0, 2.81]], "born_charges_e": [{"site": "K", "mean": 1.23, "tensor": [[1.21, -0.05, 0], [-0.05, 1.21, 0], [0, 0, 1.27]]}, {"site": "Sn", "mean": 3.51, "tensor": [[3.51, 0.02, 0], [-0.02, 3.51, 0], [0, 0, 3.5]]}, {"site": "Cl1", "mean": -1.0, "tensor": [[-0.77, 0, 0], [0, -0.77, 0], [0, 0, -1.46]]}, {"site": "Cl2", "mean": -0.99, "tensor": [[-0.97, -0.35, 0], [-0.3, -1.23, 0], [0, 0, -0.78]]}], "infrared_active_frequencies_cm-1": [41, 59, 94, 100, 115, 118, 163, 168, 170, 305, 314, 315], "permittivity_that_each_adds": null, "other_optical_frequencies_cm-1": [-22, 41, 56, 64, 66, 75, 80, 93, 95, 123, 129, 137, 158, 172, 172, 172, 175, 243, 246, 246, 277, 308, 310, 314], "highest_polar_longitudinal_frequency_cm-1": 338}, "measured": ["Measured on K2SnCl6 (Fm-3m): highest zone-centre phonon 322 cm⁻¹ (powder, Raman spectroscopy).", "Measured on K2SnCl6 (Fm-3m): refractive index 1.6717 (single crystal, at 486.1 nm).", "Measured on K2SnCl6 (I1_1 type, Fm-3m): refractive index 1.6574 (at 589 nm)."], "ground_state": {"method": "r²SCAN+rVV10", "program": "dft", "energy_above_hull_meV_per_atom": 0, "magnetic_order": "none"}, "notes_on_the_results": {"notes": ["The static permittivity is too unsure to count as a result. A vibration at Γ is imaginary, at 22i cm⁻¹, so in r²SCAN+rVV10 the crystal would distort, unless zero-point motion or heat holds it. The ions' response holds only at a minimum. Moving the atoms along the vibration at 22i cm⁻¹ would lower the space group to C2/c or P2_1/c, or further, depending on how its components are combined. As calculated, the static permittivity would be 7.95 in the plane of a and b and 5.51 along c, with a mean of 7.14.", "The lowest optical vibration's kinetic energy is 70% Cl and 30% K, and the highest one's 72% Cl and 28% Sn.", "By site, the lowest vibration's kinetic energy is 36% Cl2, 34% Cl1 and 30% K.", "The structure's symmetry forbids piezoelectricity."]}, "run_times": {"this_property": ["r²SCAN+rVV10 finite-difference Γ-point phonons with their ground state (18 atoms, 36 k-points): 69 s on 16 vCPUs (AMD EPYC).", "r²SCAN DFPT permittivity and Born charges with their ground state (18 atoms, 36 k-points, further k-points of its own for the field's response): 17 s on 16 vCPUs (AMD EPYC).", "Together these used 23 vCPU-minutes."]}}